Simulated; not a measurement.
{"material": "GaN with Sc on 50% of the cation sites, as a (0001) film at -1% biaxial strain", "series": ["GaN with n Sc on cation sites, in a cell of 48 formula units, as a film at -1% strain: the number n changes", "GaN with 24 Sc on cation sites, in a cell of 48 formula units, as a film: the strain changes"], "method": "Plane-wave PAW DFT in our DFT code, with static nuclei, in a neutral periodic cell of 48 formula units, Ga24Sc24N48. Structures were searched with the learned potential PET-MAD, which also proposed the steps, and relaxed on r²SCAN+rVV10's forces at the k-point (¼, ¼, ¼). Values in r²SCAN, PBEsol and LDA are each relaxed again in that functional, on its own lattice, and HSE06's are single points on the r²SCAN+rVV10 structures. Energies, gaps and charges are taken on four k-points that include Γ, after a search for lower electronic states, which also tries spin in the main method, and in the others if the gap is narrow. A gap is between the last filled and the first empty level there, a defect's included. The smooth cutoff is centred at 570 eV, or 510 eV in HSE06. The film is a bulk cell with no surfaces, whose plane is held at this strain from the same composition's stress-free wurtzite phase (positive is tensile). Its height is free. The cations are in one fixed quasi-random arrangement. Coordinations are Hoppe's effective ones, with their weighted bond lengths. The layered structure is the wurtzite's own cell, relaxed with each column's mean buckling held at zero, so it needn't be a minimum. Two cells' levels are lined up by the mean electrostatic potential at their N atoms. There is no vibrational, surface or interface energy.", "known_errors": ["The checks against measurements give mean differences, for r²SCAN+rVV10 unless another method is named. Our marks were set beforehand. A value's is in brackets, and changes between compositions or stresses have to be within 50% of their size, with 80% going the right way.", "The lattice constant a, against AlScN and GaScN films: 0.8% off on 13 values (mark 1%); the changes are 31% off; 9 of 9 go the right way. This met our marks.", "The ratio c/a, against AlScN, AlBN, GaScN and ZnMgO films: 0.9% off on 20 values (mark 1.5%); the changes are 33% off; 12 of 12 go the right way. This met our marks.", "The HSE06 gap, against AlScN, AlBN, AlYN and ZnMgO films: 12% off on 13 values (mark 10%); the changes are 39% off; 7 of 8 go the right way. This missed our marks.", "The dopant's share past which rock salt is lower than wurtzite, against where it first appears in films: 33% off on 4 values (mark 25%). This missed our marks. It's 49% against 35 to 40% in AlScN, 37% against 58% in ZnMgO, and 19% against 30% in AlCrN.", "Other dopants weren't checked, nor the effects of vacancies or strain.", "VASP's r²SCAN+rVV10 differs by 1% on 7 energies (of 339 meV per formula unit on average).", "In undoped crystals, on 33 energies (of 350 meV per formula unit on average), the differences from the RPA are 3% for r²SCAN+rVV10, 5% for r²SCAN, 9% for PBEsol, 6% for LDA and 4% for HSE06.", "A doped cell's stress-free phases are searched twice, the second time harder. So a lower form may remain.", "Another quasi-random arrangement of the dopants changed 36 energies between phases by 5% on average, and 27 meV per formula unit at most."], "energy_over_the_wurtzite_phase_meV_per_formula_unit": {"layered hexagonal (held flat)": {"r²SCAN+rVV10": 228.1, "r²SCAN": 244.1, "PBEsol": 211.9, "LDA": 200.4, "HSE06": 239.0, "methods_agree_on_the_sign": "yes"}}, "lowest_of_these": {"r²SCAN+rVV10": "wurtzite", "r²SCAN": "wurtzite", "PBEsol": "wurtzite", "LDA": "wurtzite", "HSE06": "wurtzite"}, "changes": {"from": "GaN with Sc on 50% of the cation sites, as a (0001) film at 0% biaxial strain", "the layered hexagonal (held flat) phase's energy over the wurtzite phase's, in meV per formula unit": {"r²SCAN+rVV10": 55.2, "r²SCAN": 55.4, "PBEsol": 54.1, "LDA": 54.1, "HSE06": 55.7, "methods_agree_on_the_sign": "yes"}, "the wurtzite phase's gap, in eV": {"r²SCAN+rVV10": 0.15, "r²SCAN": 0.14, "PBEsol": 0.14, "LDA": 0.16, "HSE06": 0.16, "methods_agree_on_the_sign": "yes"}, "the wurtzite phase's last filled and first empty levels, in eV": {"HSE06": [-0.13, 0.03]}}, "phases": {"wurtzite": {"search": "PET-MAD relaxed 17 starts, of which 17 kept this phase, and r²SCAN+rVV10 refined 1.", "r²SCAN+rVV10": {"a_A": 3.349, "c_A": 5.182, "c_over_a": 1.547, "mean_u": 0.3923, "least_and_most_buckling_of_a_column_A": [0.45, 0.65], "volume_per_cation_site_A3": 25.17, "by_element": {"Ga": {"coordination": 4.0, "bond_A": 1.961, "bader_charge_e": 1.64}, "Sc": {"coordination": 4.0, "bond_A": 2.079, "bader_charge_e": 1.88}, "N": {"coordination": 3.9, "bond_A": 2.011, "bader_charge_e": -1.76}}, "mean_stress_in_the_plane_GPa": -2.0}, "r²SCAN": {"a_A": 3.35, "c_A": 5.214}, "PBEsol": {"a_A": 3.347, "c_A": 5.176}, "LDA": {"a_A": 3.325, "c_A": 5.1}, "gap_eV": {"r²SCAN+rVV10": 3.22, "r²SCAN": 3.25, "PBEsol": 2.77, "LDA": 2.9, "HSE06": 4.01}}, "layered hexagonal (held flat)": {"r²SCAN+rVV10": {"a_A": 3.349, "c_A": 4.758, "c_over_a": 1.421, "mean_u": 0.5, "least_and_most_buckling_of_a_column_A": [0.0, 0.0], "volume_per_cation_site_A3": 23.11, "by_element": {"Ga": {"coordination": 3.2, "bond_A": 1.88, "bader_charge_e": 1.67}, "Sc": {"coordination": 4.1, "bond_A": 2.054, "bader_charge_e": 1.87}, "N": {"coordination": 3.4, "bond_A": 1.954, "bader_charge_e": -1.77}}, "mean_stress_in_the_plane_GPa": -22.8}, "r²SCAN": {"a_A": 3.35, "c_A": 4.802}, "PBEsol": {"a_A": 3.347, "c_A": 4.74}, "LDA": {"a_A": 3.325, "c_A": 4.67}, "gap_eV": {"r²SCAN+rVV10": 1.83, "r²SCAN": 1.88, "PBEsol": 1.41, "LDA": 1.34, "HSE06": 2.6}, "last_filled_and_first_empty_levels'_shifts_from_the_wurtzite_phase_eV": {"HSE06": [0.97, -0.45]}}}, "r²SCAN+rVV10_structure_of_the_wurtzite_phase": {"cell_A": [[10.047, 0.0, 0.0], [0.0, 11.602, 0.0], [0.0, 0.0, 10.365]], "fractional_positions": {"Ga": "0.9949 0.0044 0.0011; 0.1662 0.2435 0.9998; 0.9970 0.0077 0.5035; 0.1549 0.2537 0.5051; 0.9956 0.1734 0.7546; 0.1605 0.4121 0.7542; 0.9940 0.6634 0.2565; 0.9923 0.4939 0.5087; 0.9956 0.6605 0.7478; 0.3365 0.1745 0.2604; 0.5029 0.4127 0.2588; 0.5100 0.2508 0.5062; 0.5094 0.9198 0.2549; 0.5036 0.9212 0.7502; 0.8338 0.2504 0.9988; 0.6710 0.0042 0.5058; 0.8334 0.2500 0.5091; 0.6720 0.1681 0.7530; 0.8312 0.4145 0.7525; 0.6659 0.4946 0.0012; 0.8323 0.9126 0.2598; 0.6768 0.4988 0.5046; 0.8324 0.7422 0.5036; 0.6759 0.6623 0.7563", "Sc": "0.9970 0.1649 0.2467; 0.1608 0.4125 0.2447; 0.9949 0.4956 0.9883; 0.1608 0.7497 0.0022; 0.1599 0.9206 0.2452; 0.1544 0.7507 0.4948; 0.1644 0.9218 0.7510; 0.3366 0.0073 0.0076; 0.5007 0.2532 0.9956; 0.3372 0.0047 0.4844; 0.3314 0.1685 0.7360; 0.5066 0.4189 0.7403; 0.3353 0.4951 0.0012; 0.5020 0.7510 0.9867; 0.3361 0.6684 0.2545; 0.3291 0.4912 0.4933; 0.5118 0.7528 0.5073; 0.3280 0.6649 0.7424; 0.6763 0.0001 0.9946; 0.6660 0.1642 0.2516; 0.8287 0.4181 0.2507; 0.8396 0.7518 0.9964; 0.6675 0.6671 0.2444; 0.8368 0.9176 0.7335", "N": "0.9833 0.9964 0.1900; 0.1746 0.2396 0.1890; 0.9945 0.1689 0.4480; 0.1484 0.4123 0.4444; 0.0020 0.0167 0.6905; 0.1517 0.2551 0.6924; 0.9982 0.1683 0.9461; 0.1660 0.4036 0.9458; 0.9950 0.5075 0.1877; 0.1573 0.7450 0.2084; 0.9864 0.6542 0.4458; 0.1543 0.9249 0.4458; 0.9974 0.4954 0.7012; 0.1517 0.7494 0.6967; 0.0004 0.6638 0.9338; 0.1615 0.9254 0.9586; 0.3448 0.0082 0.2162; 0.4942 0.2534 0.1991; 0.3325 0.1855 0.4543; 0.5159 0.4128 0.4518; 0.3411 0.9938 0.6881; 0.5127 0.2464 0.6953; 0.3271 0.1716 0.9358; 0.5072 0.4211 0.9381; 0.3402 0.4943 0.2094; 0.4994 0.7615 0.1924; 0.3358 0.6685 0.4593; 0.5170 0.9223 0.4435; 0.3214 0.4911 0.6949; 0.5130 0.7518 0.7109; 0.3289 0.6646 0.9456; 0.5019 0.9232 0.9378; 0.6730 0.9913 0.1969; 0.8311 0.2517 0.1863; 0.6719 0.1666 0.4525; 0.8334 0.4111 0.4528; 0.6618 0.0069 0.6956; 0.8324 0.2518 0.6978; 0.6755 0.1708 0.9428; 0.8215 0.4091 0.9412; 0.6546 0.4952 0.1893; 0.8418 0.7538 0.1986; 0.6752 0.6591 0.4447; 0.8350 0.9146 0.4554; 0.6806 0.5051 0.6919; 0.8347 0.7395 0.6931; 0.6737 0.6555 0.9470; 0.8459 0.9201 0.9315"}}, "run_times": ["one phase's search with PET-MAD, and its r²SCAN+rVV10 relaxations in our DFT code (96 atoms): 161 s on 4 vCPUs (AMD EPYC).", "one phase's search with PET-MAD, and its r²SCAN+rVV10 relaxations in our DFT code (96 atoms): 159 s on 8 vCPUs (AMD EPYC).", "one phase's r²SCAN+rVV10 relaxations in our DFT code as a clamped film, with starts and steps from PET-MAD (96 atoms): 125 s on 8 vCPUs (AMD EPYC).", "one route's r²SCAN+rVV10 relaxations and elastic bands in our DFT code, with starts and steps from PET-MAD (96 atoms): 1,472 s on 8 vCPUs (Intel Xeon).", "r²SCAN+rVV10 single points in our DFT code, with a search for lower electronic states and Bader charges (96 atoms): 294 s on 16 vCPUs (AMD EPYC).", "the phases, bands and saddle relaxed again in r²SCAN, in our DFT code, with steps from PET-MAD (96 atoms): 762 s on 8 vCPUs (AMD EPYC).", "r²SCAN single points in our DFT code, with a search for lower electronic states (96 atoms): 225 s on 16 vCPUs (Intel Xeon).", "the phases, bands and saddle relaxed again in PBEsol, in our DFT code, with steps from PET-MAD (96 atoms): 320 s on 8 vCPUs (AMD EPYC).", "PBEsol single points in our DFT code, with a search for lower electronic states (96 atoms): 41 s on 16 vCPUs (AMD EPYC).", "the phases, bands and saddle relaxed again in LDA, in our DFT code, with steps from PET-MAD (96 atoms): 594 s on 8 vCPUs (AMD EPYC).", "LDA single points in our DFT code, with a search for lower electronic states (96 atoms): 65 s on 16 vCPUs (Intel Xeon).", "HSE06 single points in our DFT code, with a search for lower electronic states (96 atoms): 921 s on 16 vCPUs (AMD EPYC)."]}